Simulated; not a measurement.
{"formula": "Ta2NbIr", "space_group": "Ama2", "property": "Bader charges", "method": {"name": "r²SCAN, with Bader's analysis of the density", "program": "our DFT code", "known_error": "In our tests on over 100 crystals, our DFT code's and VASP's mean charges of an element differed by 0.01 e in the median, and by about 0.3 e at most, in perchlorates, where our DFT code's match a calculation with all the electrons."}, "notes": ["A Bader charge is not an oxidation state: in a salt it's usually smaller, and in an alloy it also counts how the atoms share the space.", "Our own script averages the atoms' charges, and gives any maximum of the density on a bond between two like atoms of a non-metal or metalloid to those atoms.", "Electrons between the atoms, as in an electride, count as an atom's unless the density has a maximum there.", "The values leave out spin–orbit coupling."], "values": {"mean_charges_e": {"Ta": 0.76, "Nb": 0.79, "Ir": -2.31}, "mean_basin_volumes_Å3": {"Ta": 15.1, "Nb": 14.4, "Ir": 23.4}}, "structure": {"cell": {"a": 5.159, "b": 7.263, "c": 7.263}, "sites": [["Ta", "4a", 0, 0, 0], ["Ta", "4b", 0.25, 0.125, 0.3744], ["Nb", "4b", 0.25, 0.3747, 0.1247], ["Ir", "4b", 0.25, 0.2517, 0.7497]], "relaxed_in": "r²SCAN", "starting_structure": "a calculated one from the Open Quantum Materials Database"}, "ground_state": {"method": "r²SCAN", "program": "our DFT code", "energy_above_hull_meV_per_atom": 0, "magnetic_order": "none"}, "run_times": {"this_property": ["Our DFT code, r²SCAN single point with Bader charges (8 atoms, 640 k-points): 89 s on 4 vCPUs (Intel Xeon)."]}}